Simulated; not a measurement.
{"formula": "AgCuAl2Se4", "space_group": "I-42m", "property": "doping limits", "method": {"name": "r²SCAN supercells of the charged native defects, at one k-point, corrected for their size, and set against HSE06's band edges", "program": "VASP 6.6.1, with our DFT code for the band edges and the permittivity, and pydefect 0.10.1 for the correction", "known_error": "Where two crystals' limits differed by 0.75 eV or more, the one with the lower value had reached the higher measured carrier density in 26 of 26 p-type pairs, mostly against three oxides, and 36 of 47 n-type ones, and in wide gaps the limits can be too hopeful by 0.7 eV or more."}, "notes": ["The limits are from vacancies of Ag, Cu, Al and Se; interstitial Ag, Cu, Al and Se; the antisites Se on Ag, Se on Cu, Se on Al, Ag on Se, Cu on Se, Al on Se, Al on Ag, Al on Cu, Ag on Al and Cu on Al. Net charges are in brackets, with any spin. With its electrons paired, each is taken at its usual charges, or, if it has none, at growing charges of both signs, up to one that is too great for it, and beyond 4 only as far as its ions' full charges lead. Unpaired electrons are tried where one of those states has a level for them. A listed state needn't be the defect's stable one anywhere in the gap, and at a high charge may include carriers that the host traps beside it. The supercell has 48 atoms, and its images lie 10.6 Å apart. There, at one mean-value k-point, away from Γ, VASP relaxed 70 defect structures with PBEsol, and then, with r²SCAN, each defect's best at each charge that it held. A relaxation stops, often at its first step in the second functional, once it is predicted to gain under 4 meV more in the first or 8 meV in the second, and that gain is counted. One that runs out of steps may have up to 50 meV left. The size correction (after Kumagai and Oba) uses a static permittivity of 8.3 to 8.9 by axis.", "A limit is the Fermi level at which the first of these native defects costs nothing, and says nothing of whether a dopant dissolves or is shallow.", "The remaining notes are on the crystal's structure and ground state.", "r²SCAN puts Cu's and Ag's filled d levels too high, so such a compound's gap is typically 0.6 to 1.1 eV too narrow, and can close."], "values": {"host_band_gap_eV": 1.75, "p_type_limit_above_valence_band_eV": -0.27, "n_type_limit_below_conduction_band_eV": 0.83, "growth_for_these_limits": "the best for each doping", "are_only_lower_bounds": true}, "structure": {"cell": {"a": 5.595, "c": 11.775}, "sites": [["Ag", "2a", 0, 0, 0], ["Cu", "2b", 0, 0, 0.5], ["Al", "4d", 0, 0.5, 0.25], ["Se", "8i", 0.2346, 0.2346, 0.368]], "relaxed_in": "r²SCAN", "starting_structure": "a calculated one from the Alexandria database"}, "ground_state": {"method": "r²SCAN", "program": "our DFT code", "energy_above_hull_meV_per_atom": 34, "magnetic_order": "none"}, "notes_on_the_results": {"notes": ["Aligned by the mean electrostatic potential, HSE06's valence-band top lies 0.59 eV below r²SCAN's, and its conduction-band bottom 0.07 eV above r²SCAN's, whose gap is 1.09 eV with the supercell's settings. The chemical potentials are bounded by the crystal's competing phases, calculated in our DFT code with r²SCAN at 0 K. Any lower form of its own formula is ignored. These energies put the crystal 34 meV per atom above its competing phases of other formulas, so it is taken as level with them, which narrows the chemical potentials' range or fixes them.", "p-type limit: −0.27 eV, counted from the valence-band top into the gap, and so inside the band. Only with the Fermi level there would Al on Ag (2+) cost nothing. By HSE06's edges that is too near the edge to tell whether p-type doping is hindered. This is with chemical potentials, counted from the elements at 0 K, of −0.38 eV for Ag, −0.43 eV for Cu, −2.59 eV for Al and 0.00 eV for Se, in equilibrium with elemental Se, solid AgAlSe₂ from the Materials Project, solid CuAlSe₂ from the Materials Project and solid Cu₂AlSe₃ from OQMD. The limit depends on how stable solid Cu₂AlSe₃ really is, for which only a predicted structure was used.", "In that growth, with the Fermi level at the valence-band top, the formation energies, in the order in which the donors would pin it, are 0.54 eV for Al on Ag (2+), 0.59 eV for Al on Cu (2+), 1.01 eV for interstitial Cu (+), 1.09 eV for Se on Ag (+), 1.16 eV for interstitial Ag (+), 3.59 eV for interstitial Al (3+), 1.20 eV for Se on Al (+), 1.22 eV for Se on Cu (+), 2.49 eV for the Se vacancy (2+), 3.76 eV for interstitial Al (2+, spin 1/2), 6.88 eV for Al on Se (3+), 2.66 eV for Ag on Se (+), 2.88 eV for Cu on Se (+), 3.49 eV for the Se vacancy (+, spin 1/2), 4.22 eV for interstitial Al (+) and 5.48 eV for Al on Se (+). Where a defect costs more at a greater charge, by these energies it never takes that charge with the Fermi level in the gap. Al on Ag (2+) has 4 Se at 2.43 Å, where Ag had 4 Se at 2.61 Å.", "n-type limit: 0.83 eV, counted from the conduction-band bottom into the gap. With the Fermi level there, the Cu vacancy (−) costs nothing. This is with chemical potentials, counted from the elements at 0 K, of 0.00 eV for Ag, −0.05 eV for Cu, −2.21 eV for Al and −0.38 eV for Se, in equilibrium with elemental Ag, solid AgAlSe₂ from the Materials Project, solid CuAlSe₂ from the Materials Project and solid Cu₂AlSe₃ from OQMD.", "In that growth, with the Fermi level at the conduction-band bottom, the formation energies, in the order in which the acceptors would pin it, are −0.83 eV for the Cu vacancy (−), −0.80 eV for Cu on Al (−, spin 1/2), −0.79 eV for the Ag vacancy (−), −1.25 eV for Cu on Al (2−), −1.17 eV for Ag on Al (2−), −0.53 eV for the Al vacancy (3−), 0.00 eV for Ag on Al (−, spin 1/2), 0.25 eV for the Al vacancy (2−, spin 1/2), 2.03 eV for interstitial Se (2−), 2.03 eV for the Se vacancy (2−), 3.96 eV for Ag on Se (3−), 5.74 eV for Cu on Se (4−, spin 1/2), 4.34 eV for Cu on Se (3−), 3.63 eV for Ag on Se (2−, spin 1/2), 3.76 eV for Cu on Se (2−, spin 1/2), 1.91 eV for the Se vacancy (−, spin 1/2), 2.04 eV for interstitial Se (−, spin 1/2), 7.25 eV for Al on Se (3−), 2.98 eV for Cu on Se (−), 2.99 eV for Ag on Se (−) and 4.74 eV for Al on Se (−). Where a defect costs more at a greater charge, by these energies it never takes that charge with the Fermi level in the gap. Around the Cu vacancy (−), its 4 nearest Se (at first 2.42 Å away) move about 0.1 Å inwards.", "Se on Ag (3+), Se on Ag (2+), Se on Cu (3+), Se on Cu (2+), Se on Al (3+), Se on Al (2+), Ag on Se (3+), Ag on Se (2+), Cu on Se (3+), Cu on Se (2+), Al on Se (5+), Al on Se (2+) and Al on Se (4+) are left out, since each doesn't hold that charge here, and takes electrons from the valence band or from distant atoms. Al on Se (2−) is left out, since it doesn't hold that charge here, and gives electrons to the conduction band or to distant atoms. Whether a defect holds a charge was tested only in PBEsol or r²SCAN, so a state that is left out might be held with the Fermi level between r²SCAN's band edge and HSE06's. The p-type limit lies beyond r²SCAN's own band edge, so such a state could pin the Fermi level sooner. Ag on Cu and Cu on Ag weren't calculated, being neutral at the ions' usual charges. But such an added ion may take another charge, so a limit may be too hopeful. A hole or an electron in a wide orbital that is made of a band's own states is taken to move with that band's edge from r²SCAN to HSE06. The formation energies above include that change, which is 1.17 eV for Al on Se (3+), 0.59 eV for the Al vacancy (2−, spin 1/2) and 0.59 eV for Ag on Al (−, spin 1/2)."]}, "run_times": {"this_property": ["Our DFT code, r²SCAN single point (8 atoms, 75 k-points): 11 s on 4 vCPUs (Intel Xeon Platinum 8488C).", "Our DFT code, HSE06 single point (8 atoms, 75 k-points): 35 s on 16 vCPUs (Intel Xeon).", "Our DFT code, r²SCAN single point with band energies (8 atoms, 147 k-points, bands at 4 k-points): 12 s on 4 vCPUs (Intel Xeon).", "Our DFT code, r²SCAN DFPT Γ-point phonons, permittivity and Born charges with their ground state (8 atoms, 147 k-points, 8×8×8 k-mesh for the density and further k-points of its own for the field's response): 3.2 min on 4 vCPUs (Intel Xeon 6975P-C).", "pydefect, finite-size charge corrections, 107 runs: 2 to 4 s each on 4 vCPUs, summing to 4.7 min.", "Its runs, timed or not, include those on the perfect crystal, and any on an element, but not those behind its hull of competing phases."]}}